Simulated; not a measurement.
{"material": "amorphous Y₅₄Si₂₇Ti₁₂Hf₇ oxide", "nominal_atomic_percent": {"Hf": 2.56, "O": 63.37, "Si": 9.89, "Ti": 4.4, "Y": 19.78}, "how_its_cells_were_made": "The learned potential PET-MAD-S 1.6 cooled 6 melts of about 101 atoms (starting temperature 3700 to 4400 K) at 81 to 96 K/ps, with its pressure corrected to DFT's, to 45% of their starting temperature, and then to 300 K in a few ps. VASP, in r²SCAN+rVV10 without spin, then relaxed each glass's atoms and volume at 0 K. Springs kept the hot anions from pairing. So fast a quench leaves more disorder than a real glass has, and the composition may really crystallise or unmix.", "cell": "Number 4 of 6. One cell's values scatter about the glass's.", "atoms_in_the_cell": {"Hf": 2, "O": 64, "Si": 10, "Ti": 5, "Y": 20}, "structure": {"method": "A learned potential's quench, last relaxed in r²SCAN+rVV10 by our DFT code.", "cubic_cell_side_angstrom": 11.019, "positions_angstrom": {"Hf": [[1.4, 3.52, 5.23], [2.43, 7.58, 5.73]], "O": [[4.12, 5.98, 5.45], [6.83, 6.26, 5.05], [3.05, 10.33, 10.72], [5.04, 6.48, 3.08], [2.61, 6.4, 7.46], [0.91, 4.33, 9.55], [10.02, 9.08, 2.78], [6.99, 0.9, 1.07], [7.86, 3.32, 2.12], [9.92, 0.19, 4.88], [2.64, 7.54, 10.84], [5.72, 4.9, 7.33], [7.21, 9.37, 10.31], [4.55, 5.43, 0.66], [1.42, 1.22, 5.22], [9.16, 4.78, 6.16], [4.98, 10.78, 4.14], [0.95, 7.72, 1.79], [9.78, 9.88, 7.27], [3.44, 3.0, 10.97], [8.95, 2.03, 7.95], [9.08, 7.45, 6.3], [10.85, 3.14, 4.11], [5.85, 3.53, 10.36], [1.91, 4.58, 1.56], [0.68, 8.49, 8.94], [2.93, 3.17, 3.86], [9.81, 6.23, 4.01], [4.4, 1.71, 8.69], [7.22, 9.36, 2.76], [6.37, 8.17, 7.72], [5.8, 4.15, 4.23], [1.17, 5.53, 5.34], [7.12, 1.36, 3.69], [8.89, 8.01, 0.53], [1.4, 10.27, 2.71], [3.85, 8.55, 6.84], [8.73, 7.88, 8.83], [7.08, 1.18, 9.38], [9.39, 0.05, 9.76], [0.83, 1.69, 9.85], [5.98, 1.76, 6.54], [1.5, 0.11, 7.55], [4.38, 8.65, 1.28], [2.31, 9.75, 5.27], [9.29, 1.06, 2.09], [10.75, 6.21, 7.87], [7.84, 5.93, 2.15], [8.02, 4.73, 8.81], [4.41, 1.86, 2.09], [3.15, 3.58, 6.65], [9.96, 5.1, 0.45], [1.4, 1.95, 1.71], [5.38, 10.46, 7.84], [4.52, 8.57, 9.48], [10.97, 9.98, 0.61], [2.81, 7.68, 3.78], [0.55, 2.99, 7.05], [3.7, 0.8, 6.25], [6.94, 6.68, 10.58], [7.46, 9.97, 5.62], [0.41, 7.98, 6.01], [9.13, 2.73, 10.44], [3.67, 4.75, 9.15]], "Si": [[8.69, 1.48, 9.51], [3.64, 8.81, 10.82], [5.4, 5.73, 4.46], [4.87, 0.91, 7.36], [7.93, 7.9, 10.25], [0.42, 9.23, 1.97], [7.8, 1.72, 2.22], [4.39, 4.3, 10.57], [4.93, 8.84, 7.94], [2.23, 0.1, 6.09]], "Ti": [[3.92, 5.1, 7.16], [2.82, 2.96, 1.97], [10.41, 6.12, 5.72], [6.75, 10.53, 4.08], [10.41, 8.13, 7.75]], "Y": [[2.96, 6.49, 1.87], [7.7, 10.0, 8.12], [7.47, 6.32, 7.26], [10.53, 0.98, 6.74], [1.57, 6.4, 9.3], [8.13, 4.68, 3.97], [0.97, 10.59, 9.83], [4.9, 2.15, 4.32], [0.09, 1.09, 3.34], [7.84, 4.62, 0.2], [0.22, 3.3, 0.33], [3.38, 9.65, 3.22], [2.25, 2.77, 8.68], [9.46, 9.13, 4.95], [5.11, 1.34, 10.98], [6.37, 7.45, 1.69], [6.63, 3.13, 8.22], [8.71, 10.22, 0.89], [9.98, 6.67, 1.89], [10.06, 4.14, 8.27]]}}, "density": {"method": "The volume that VASP's r²SCAN+rVV10 gave after the learned potential's quench.", "known_error": "It was 4% from the measured density (root mean square) in 45 oxide glasses and dense films.", "g_per_cm3": 4.57}, "thermal_conductivity": {"method": "Calculated by the harmonic theory of Allen and Feldman, in r²SCAN+rVV10 without spin, by our plane-wave PAW DFT code. That relaxed the cell's atoms again at its volume, to 0.003 eV/Å, and found its force constants by perturbation theory, at 500 eV and Γ. They were interpolated to 4×4×4 wavevectors, with the long-ranged forces of the Born charges. A mode's diffusivity sums its couplings to the others by the heat flux, and we gave that sum's delta function a Gaussian's standard deviation of 1.1 meV, which is four spacings of the lower half of the modes. The modes have Bose–Einstein statistics, and the structure is frozen at every temperature. Anharmonicity, the long free paths of sound waves, any electrons' heat and a film's interfaces are left out.", "known_error": "It usually reads low, and it failed its check on films. For about 55 bulk oxide glasses at room temperature, it gave a median 0.8 of the measured value, and 0.65 to 1.1 for eight in ten. About a quarter of those were measured as diffusivities, which we multiplied by our own heat capacities. For 19 oxide and nitride films the median was 0.8 too, but that range was 0.5 to 1.6, and it predicted the changes between one laboratory's films no better than assuming none. In–Zn and In–Ga–Zn oxides read 0.45 to 0.75, and no oxide of Hf or Zr could be checked. Other temperatures are nearly unchecked, and the cold values can be much lower still, as Si₃N₄'s was at 100 K.", "at_300_k_w_per_m_k": 0.778, "along_x_y_and_z_at_300_k_w_per_m_k": [0.761, 0.785, 0.789], "by_temperature_w_per_m_k": {"100 K": 0.41, "150 K": 0.559, "200 K": 0.659, "250 K": 0.729, "300 K": 0.778, "400 K": 0.841, "500 K": 0.876, "600 K": 0.898}}, "dielectric_response": {"method": "Perturbation theory in r²SCAN+rVV10 by our DFT code, on a shifted 2×2×2 mesh, with the ions' part from the harmonic modes at Γ. One soft mode can dominate that part in a cell.", "known_error": "These weren't themselves checked against measurements. In 356 oxide cells both constants were a median 2% above those of a method in VASP, whose static constant erred by about 25% against measured oxides. That one was 1.6 to 1.8 times too high for five of nine films with much La or Zr, and only 0.4 to 0.6 of the four highest measured constants, those of Nb₂O₅, SrTa₂O₆, LaLuO₃ and a bismuth borate.", "electronic_dielectric_constant": 3.56, "static_dielectric_constant": 12.7, "mean_born_charges_e": {"Hf": 4.8, "O": -2.17, "Si": 3.26, "Ti": 4.16, "Y": 3.78}}, "run_times": ["r²SCAN+rVV10 relaxation, perturbation theory with a field and Allen–Feldman sums in our DFT code (101 atoms): 491 s on 16 vCPUs (AMD EPYC)."]}